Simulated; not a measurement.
{"formula": "ZrTiMoRh", "space_group": "P4mm", "property": "electric field gradients and quadrupole couplings", "method": {"name": "r²SCAN", "program": "dft", "known_error": "In our tests on 74 crystals, 83 quadrupole couplings of various elements lay typically 10% from the measured ones, and within 25% four times in five, though small ones can be far off."}, "notes": ["The gradients are for atoms at rest. Vzz is the tensor's principal value of largest size. A coupling is the size of eQVzz/h, for the isotope's tabulated quadrupole moment Q (Stone, IAEA, INDC(NDS)-0833, 2021)."], "caution": "Some of these results are doubtful; see the notes after them.", "values": {"sites": {"Zr": {"Vzz_1e21_V_per_m2": -0.75, "asymmetry": 0.0, "isotope": "91Zr", "quadrupole_coupling_size_MHz": 3.2, "highest_NQR_line_MHz": 0.96}, "Ti": {"Vzz_1e21_V_per_m2": 0.2, "asymmetry": 0.0, "Vzz_axis": "along c", "isotope": "49Ti", "quadrupole_coupling_size_MHz": 1.19, "highest_NQR_line_MHz": 0.256}, "Mo": {"Vzz_1e21_V_per_m2": 8.89, "asymmetry": 0.0, "isotope": "95Mo", "quadrupole_coupling_size_MHz": 4.73, "highest_NQR_line_MHz": 1.42}, "Rh": {"Vzz_1e21_V_per_m2": -5.92, "asymmetry": 0.0}}}, "structure": {"cell": {"a": 3.209, "c": 6.461}, "sites": [["Zr", "1a", 0, 0, 0], ["Ti", "1a", 0, 0, 0.496], ["Mo", "1b", 0.5, 0.5, 0.266], ["Rh", "1b", 0.5, 0.5, 0.741]], "relaxed_in": "r²SCAN", "starting_structure": "a calculated one from the Alexandria database"}, "ground_state": {"method": "r²SCAN", "program": "dft", "energy_above_hull_meV_per_atom": 74, "magnetic_order": "none"}, "notes_on_the_results": {"notes": ["At Zr, Mo and Rh, a coarser mesh of k-points may change the gradient by up to a quarter, or by 0.04 × 10²¹ V/m² where it is small."]}, "run_times": {"this_property": ["r²SCAN single point with electric field gradients (4 atoms, 15,000 k-points): 24 s on 16 vCPUs (AMD EPYC).", "r²SCAN single point with electric field gradients (4 atoms, 5,832 k-points): 33 s on 4 vCPUs (AMD EPYC).", "Together these used 8.6 vCPU-minutes."]}}